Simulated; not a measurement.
{"formula": "CaAlAs", "space_group": "Pnma", "property": "orbital make-up of the electronic states", "method": {"name": "r²SCAN, with Löwdin's projections of the states", "program": "our DFT code", "known_error": "In our tests on 61 crystals, our DFT code and VASP agreed within 0.05 eV on a centre and 1 point on a share nine times in ten, but another choice of orbitals often changes a share by 10 to 60% of itself, and typically moves a centre by 0.1 eV, or by 0.3 for an early metal's d and 0.7 for a metal's p."}, "notes": ["Our DFT code projects the states on free atoms' orbitals, made orthogonal by Löwdin's method, and our own script averages over energy, so counts and shares are approximate.", "A shell's centre is the mean energy of the middle 80% of its filled states, over all its element's atoms, and its marks are the means around their 10% and 90% points. Its count includes its share of the bonds, so a formally empty shell has one too.", "Energies are from the Fermi level, and states are counted down to −17 eV. A shell may have gaps between its marks, so its centre is a mean and needn't be a level. Weight in a distant band can pull a mark far out, and the centre too.", "Densities of states are of both spins, and are converged to about 5%, except beside narrow peaks and in dips. Those at the Fermi level are averaged over about 0.1 eV, so beside a steep edge they take in its tail.", "The rest of the states lies in shells that aren't named, such as most elements' outer s, or in no orbital, as between the atoms. Most metals' empty p shells aren't projected on, so their neighbours' counts and shares take in part of that weight.", "The empty d shell of Ca is projected on for the shares, and not for the counts.", "The d shell of Ca is wide enough to take in part of the neighbours' states, so its weight at the Fermi level can be too high."], "caution": "The crystal's structure or ground state is in some doubt; see the notes after the results.", "values": {"filled_shells": {"Al 3p": {"electrons_per_atom": 2.3, "centre_eV": null, "lower_mark_eV": null, "upper_mark_eV": -1.4}, "As 4s": {"electrons_per_atom": 1.6, "centre_eV": -11.58, "lower_mark_eV": -12.2, "upper_mark_eV": -7.8}, "As 4p": {"electrons_per_atom": 4.4, "centre_eV": -3.23, "lower_mark_eV": -5.7, "upper_mark_eV": -1.8}}, "states_at_the_fermi_level_per_eV_per_atom": 0.079, "mean_states_per_eV_per_atom_in_ranges_from_the_fermi_level": {"−1.5 to 0 eV": 0.14, "−0.3 to 0 eV": 0.1, "0 to 0.3 eV": 0.16, "0 to 1.5 eV": 0.43}, "shares_at_the_fermi_level_percent": {"Al 3p": 47, "Ca 3d": 21, "As 4p": 16, "As 4s": 6, "the rest": 10}, "states_at_the_fermi_level_per_eV_per_atom_of_its_element": {"Ca 3d": 0.049, "Al 3p": 0.11, "As 4s": 0.014, "As 4p": 0.039}}, "structure": {"cell": {"a": 7.236, "b": 4.535, "c": 8.674}, "sites": [["Ca", "4c", 0.1296, 0.25, 0.1684], ["Al", "4c", 0.49, 0.25, 0.9235], ["As", "4c", 0.158, 0.25, 0.8268]], "relaxed_in": "r²SCAN", "starting_structure": "a calculated one from the Alexandria database"}, "ground_state": {"method": "r²SCAN", "program": "our DFT code", "energy_above_hull_meV_per_atom": 84, "magnetic_order": "none"}, "notes_on_the_results": {"notes": ["Part of Al 3p lies far down, among the s bands, which pull its lower mark down to −10.2 eV, and can pull its centre too, which comes out at −4.15 eV, so neither is given as a value.", "Within 1.5 eV of the Fermi level the density of states, per eV and atom and averaged over about 0.1 eV, is highest (0.68) at +1.20 eV. Within 1.5 eV of the Fermi level it is lowest (0.056) at −0.05 eV.", "The remaining notes are on the crystal's structure and ground state.", "The ground state's bands, in r²SCAN, touch or overlap only slightly, and that functional can close a real gap."]}, "run_times": {"this_property": ["Our DFT code, r²SCAN single point with density of states, 2 runs (12 atoms, 160 k-points, 1,080-point k-mesh for the density of states): 14 to 42 s each on 16 vCPUs.", "Of these, the runs added for the analysis of the shells (methods run: r²SCAN) used 3.7 vCPU-minutes.", "Of these, the runs added for the analysis of the Fermi level (methods run: r²SCAN) used 11 vCPU-minutes.", "A calculation may also rest on runs that weren't added for it."]}}